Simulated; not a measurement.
{"series": "Guests put into the same voids of amorphous Ta₂N, in which only the guest changes", "guest": "Bi", "host": "amorphous Ta₂N", "what": "One extra Bi atom, put in turn into each cell's roomiest void and the roomiest that lies 4.5 Å or more from that, and the lowest way that was found out of the place in which it comes to rest. That can be the site of a host atom, which it has pushed away. These are single hops, often uphill or with neighbours moving too, and not a path across the film.", "method": "Plane-wave PAW DFT in our DFT code, in neutral cells at the host's own lattice, with a Gaussian smearing of 0.1 eV and no vibrational terms. r²SCAN relaxed the atoms to about 0.025 eV/Å, and ran climbing-image elastic bands to 0.06, at the one k-point (¼, ¼, ¼) and without the program's default test that a top has only one unstable direction. Its energies are single points with a search for lower electronic states, on a shifted 2×2×2 mesh, with a smooth cutoff centred on 510 eV, and are extrapolated to no smearing. PBEsol and RPBE have the same structures, scaled to the host's volume in that functional, with no relaxation or search of their own, so a very low barrier can come out negative. They start from r²SCAN's state, or for a foreign guest from V to Ni afresh, with a moment on it.", "search": "The learned potential PET-MAD-S 1.6 let the guest fall, up to six times, to any lower state that it found within 2 Å or behind a barrier under 0.3 eV. It then pulled it in up to 16 directions until it rested in a well 2 Å or more away, and relaxed up to six of those paths. r²SCAN ran up to four of the lowest. From r²SCAN's start, another learned potential then made bands to up to 32 points around the guest, and r²SCAN ran up to three of the lowest. Where r²SCAN met a lower start, both searches proposed again from there, for up to six rounds in all. r²SCAN's lowest band from the last start that moves the guest 1.8 Å or more is given, with any that ends in a well preferred. In 2 of the voids a like guest's result pointed to a much lower path or site, so its path, or its whole structure with this guest in its place, was tried too, with more rounds from any lower start. ", "definitions": "The solution energy is the cell's with the guest, less the host's and that of an atom of the guest's element. Where the host relaxed to a lower state once the guest was taken out, that state is the reference (host_settled_by_eV). The barrier is the path's top over its start, and the top over the element is the sum of those two. Any settling of the glass along the path counts in its top and end. Where the guest's resting place includes the chief moves of a still lower state, which the same cell reached once a guest was taken out in another run, that one is the reference (host_settled_in_another_run_by_eV). An element's reference is its crystal, relaxed in each functional: rhombohedral Bi. A rate is (kT/h) exp(−barrier/kT), with that prefactor assumed, for a guest that is already at the start. It ignores the hop back, and so is no rate of diffusion. Neighbours lie within 0.45 Å of the sum of the two covalent radii. Charges and volumes are Bader's, and are null where the program warned of unstable basins at or beside the guest, and for Be, whose charges proved erratic. Moments are Hirshfeld's, and in a host that is otherwise no magnet a small one on the cell alone may be an artefact. atoms_near lists those within 3.6 Å of the guest, by their x, y and z from it in Å. band is at the one k-point, and gives each image's distance of the guest from its start in Å, and its energy in eV. Of the other bands, an unfinished one was usually stopped as too high, so its top is no saddle, and one to no well ends under 0.05 eV below its top. band's_warnings are the program's own codes. estimated_change_at_a_relaxed_volume_eV comes from the pressures and the bulk modulus, and isn't included in any value.", "lab_check": "This missed its check. It rests on three loose measurements of Cu's activation energy, with a mark of 25% on average. The last probably includes the energy of solution, and our mean top over the element is 58% under it. We found no value that we could use for amorphous Ta–N, Ta–Si–N, Ti–Si–N, W–N or a carbide. In 32 scored cases in metallic glasses the same barrier was on average 53% off, and too low in all. So these single hops' barriers and rates shouldn't be taken for those of long-range diffusion. No solution energy was checked.", "known_errors": "Sites differ, so in nitrides and carbides a case's mean solution energy has a standard error of about 0.24 eV (34% of its typical size), and its mean barrier one of 0.23 eV (18%). In other hosts those are 0.16 eV (26%) and 0.18 eV (16%). A missed path leaves a barrier too high, and a missed site leaves a solution energy too high and usually its barrier too low. A settling of the glass that no run exposed counts as binding, and leaves a solution energy too low. The later rounds of the search lowered the first round's top by over 0.1 eV in 161 of 791 voids. In 5% of hops the motion across the top is chiefly the host's, so the barrier of the guest's own step may differ. In 15 cases, a search twice as hard from another seed moved 90 solution energies by a mean of 0.24 eV (31% of their mean size): 22 down and 14 up by over 0.1 eV, and at worst by 2.0. It moved 88 barriers by a mean of 0.29 eV (22% of their mean size): 22 down and 24 up by over 0.1 eV, and at worst by 2.5. It moved those 15 cases' mean barriers by a mean of 0.16 eV (12% of their mean size). Going from the one k-point to the mesh moved 1309 barriers of voids and vacancies by a mean of 0.05 eV (5% of their mean size), and a 3×3×3 mesh then moved 16 voids' barriers by a mean of 0.02 eV (1% of their mean size). VASP's r²SCAN, on the same structures, differed from 23 barriers by a mean of 0.005 eV (0.5% of their mean size). The test of a top's order left 13 voids' barriers unchanged, 12 of them in metallic glasses. Three more, in trial cells of nitrides, gave no comparison, as the repeat found a lower start. No larger cell was tried.", "the_host": {"cells": "3 periodic cells with no surface, chosen from four or five for a low energy and no strong Bragg peak, though so small a cell can be partly ordered or demixed. Learned potentials quenched them from the melt (NEP89, under 1 GPa, at about 600 K/ps; PET-MAD-S 1.6 at about 3000 K/ps), with springs to keep hot anions from pairing. The learned PET-MAD-S 1.6 annealed each briefly and kept whichever of 460 or more local disturbances, swaps of unlike atoms among them, lowered it, and r²SCAN relaxed it to about zero stress. Such a glass can still settle further, and a deposited film can be more porous, less pure or crystalline.", "atoms_in_a_cell": {"N": 36, "Ta": 72}, "in_r²SCAN_without_spin": {"density_g_cm3": 14.87, "one_cell's_rough_bulk_modulus_GPa": 240, "states_at_the_Fermi_level_per_eV_and_atom": 0.42, "mean_Bader_charges_e": {"N": -1.76, "Ta": 0.88}}}, "over_the_voids": {"solution_energy_eV": {"count": 6, "mean": {"r²SCAN": 1.31, "PBEsol": 0.89, "RPBE": 1.39}, "r²SCAN's_range": [-0.35, 3.2], "r²SCAN's_standard_error": 0.57, "methods'_agreement_beyond_0.05_eV": {"on_each_member's_sign": {"agree": 5, "disagree": 0, "too_close_to_tell": 1}, "on_each_pair's_order": {"agree": 13, "disagree": 2}}}, "barrier_eV": {"count": 6, "mean": {"r²SCAN": 2.29, "PBEsol": 2.34, "RPBE": 2.18}, "r²SCAN's_range": [1.15, 3.44], "r²SCAN's_standard_error": 0.37, "methods'_agreement_beyond_0.05_eV": {"on_each_member's_sign": {"agree": 6, "disagree": 0}, "on_each_pair's_order": {"agree": 12, "disagree": 2, "too_close_to_tell": 1}}}, "top_over_the_element_eV": {"count": 6, "mean": {"r²SCAN": 3.61, "PBEsol": 3.23, "RPBE": 3.56}, "r²SCAN's_range": [5.03], "r²SCAN's_standard_error": 0.5, "methods'_agreement_beyond_0.05_eV": {"on_each_member's_sign": {"agree": 6, "disagree": 0}, "on_each_pair's_order": {"agree": 15, "disagree": 0}}}}, "voids": [{"cell": 1, "solution_energy_eV": {"r²SCAN": 1.35, "PBEsol": 1.35, "RPBE": 1.41}, "barrier_eV": {"r²SCAN": 3.37, "PBEsol": 3.1, "RPBE": 3.23}, "top_over_the_element_eV": {"r²SCAN": 4.72, "PBEsol": 4.45, "RPBE": 4.64}, "end_over_start_eV": {"r²SCAN": 2.02, "PBEsol": 1.86, "RPBE": 1.86}, "log10_of_the_hop's_rate_per_s": {"100 °C": {"r²SCAN": -32.6, "PBEsol": -29.0, "RPBE": -30.8, "spread": 3.6}, "400 °C": {"r²SCAN": -12.1, "PBEsol": -10.1, "RPBE": -11.0, "spread": 2.0}}, "host_settled_in_another_run_by_eV": {"r²SCAN": 0.23}, "in_r²SCAN": {"start's_distance_from_the_void_Å": 1.5, "at_the_start": {"neighbours": {"Ta": {"count": 9, "shortest_Å": 2.72, "mean_Å": 2.99}}, "charge_e": -0.81, "volume_Å³": 25.6, "moment_μB": 0.0, "atoms_near": "Ta 0.62 -2.50 -0.87; Ta -1.62 2.24 0.09; N -0.17 2.31 1.66; Ta 2.80 -0.08 -0.97; Ta -2.61 -1.29 0.61; Ta -1.85 -0.70 -2.27; Ta 1.87 1.31 1.96; Ta -1.03 0.80 2.77; Ta -0.45 -2.38 2.02; N 2.98 -0.28 1.14; N 1.69 -1.42 -2.36; Ta 0.70 0.18 -3.20"}, "host_atoms_displaced_over_1_Å_at_the_start": {"N": 8, "Ta": 2}, "rise_in_the_cell's_pressure_on_insertion_GPa": 4.14, "estimated_change_at_a_relaxed_volume_eV": {"solution_energy": -0.24, "barrier": -0.08}, "at_the_top": {"neighbours": {"Ta": {"count": 10, "shortest_Å": 2.89, "mean_Å": 3.08}}, "charge_e": -0.8, "volume_Å³": 26.5, "moment_μB": 0.0, "atoms_near": "Ta 0.49 -2.81 0.43; Ta 2.17 -1.15 1.52; Ta -2.36 1.12 -1.29; Ta 0.11 0.07 -2.91; Ta -1.06 -0.13 2.77; Ta 0.60 2.83 -0.71; Ta 1.09 1.61 2.33; Ta 2.32 -1.45 -1.54; N -1.52 2.88 -0.55; N 0.97 -0.46 3.26; Ta -2.06 2.44 1.47; N -0.99 1.86 -2.89; N 1.91 2.89 0.93"}, "moving_most_across_the_top": "Ta, 2.9 Å from the guest", "at_the_end": {"neighbours": {"Ta": {"count": 10, "shortest_Å": 2.96, "mean_Å": 3.15}}, "charge_e": -0.78, "volume_Å³": 27.9, "moment_μB": 0.0}, "jump_Å": 2.27, "neighbours_left_behind": 3, "other_atoms_that_moved_over_1_Å": ["Ta 3.1", "Ta 2.2", "N 1.1"], "band": [[0.0, 0.0], [0.0, 0.91], [0.0, 1.45], [0.1, 1.75], [0.1, 0.4], [0.3, 2.09], [1.6, 2.68], [2.2, 3.46], [2.4, 2.48], [2.4, 2.38], [2.3, 1.98]], "other_bands'_tops_eV": ["4.85", "3.78 (unfinished)", "4.48 (unfinished)", "6.66 (unfinished)"], "moved_with_spin": false, "rise_in_the_cell's_pressure_from_start_to_top_GPa": 0.51}}, {"cell": 1, "solution_energy_eV": {"r²SCAN": 1.92, "PBEsol": 1.66, "RPBE": 1.96}, "barrier_eV": {"r²SCAN": 1.99, "PBEsol": 1.74, "RPBE": 1.92}, "top_over_the_element_eV": {"r²SCAN": 3.91, "PBEsol": 3.4, "RPBE": 3.88}, "end_over_start_eV": {"r²SCAN": 1.02, "PBEsol": 0.81, "RPBE": 1.12}, "log10_of_the_hop's_rate_per_s": {"100 °C": {"r²SCAN": -14.0, "PBEsol": -10.7, "RPBE": -13.1, "spread": 3.3}, "400 °C": {"r²SCAN": -1.8, "PBEsol": 0.1, "RPBE": -1.2, "spread": 1.9}}, "in_r²SCAN": {"start's_distance_from_the_void_Å": 2.3, "at_the_start": {"neighbours": {"Ta": {"count": 9, "shortest_Å": 2.71, "mean_Å": 2.95}}, "charge_e": -0.89, "volume_Å³": 24.3, "moment_μB": 0.0, "atoms_near": "Ta -0.47 0.99 -2.47; Ta -1.84 0.36 1.99; Ta 1.40 1.37 1.92; Ta -1.54 -2.20 0.63; N 0.21 -2.12 1.80; Ta 2.85 0.12 -0.31; Ta 0.27 -2.20 -1.82; N 1.68 1.21 -2.17; Ta -0.99 2.82 0.33; Ta 1.69 2.73 -0.82; N 2.39 -1.79 -1.70; Ta 2.10 -1.80 2.19; N -2.61 0.78 -2.27"}, "host_atoms_displaced_over_1_Å_at_the_start": {"N": 2}, "rise_in_the_cell's_pressure_on_insertion_GPa": 3.73, "estimated_change_at_a_relaxed_volume_eV": {"solution_energy": -0.28, "barrier": 0.02}, "at_the_top": {"neighbours": {"Ta": {"count": 9, "shortest_Å": 2.75, "mean_Å": 3.04}}, "charge_e": -0.9, "volume_Å³": 26.6, "moment_μB": 0.0, "atoms_near": "Ta -2.47 -0.30 -1.18; Ta -2.15 1.18 1.37; Ta 2.06 -0.35 1.91; Ta -0.09 -1.23 -2.59; Ta 2.48 1.18 -0.87; Ta 0.96 2.56 1.13; N 2.03 -0.89 -2.35; N 0.79 -1.91 2.49; Ta -0.87 1.93 -2.60; Ta -0.61 -0.48 3.29; N 0.82 -3.33 0.09; Ta -0.67 -3.07 1.56; N 1.66 1.53 2.80"}, "moving_most_across_the_top": "Ta, 2.8 Å from the guest", "at_the_end": {"neighbours": {"Ta": {"count": 10, "shortest_Å": 2.72, "mean_Å": 3.01}}, "charge_e": -0.82, "volume_Å³": 24.3, "moment_μB": 0.0}, "jump_Å": 2.55, "neighbours_left_behind": 5, "other_atoms_that_moved_over_1_Å": ["Ta 2.5", "N 2.0", "N 1.7"], "band": [[0.0, 0.0], [0.2, 0.75], [0.3, 0.78], [0.3, 0.95], [0.4, 0.86], [1.4, 1.14], [1.4, 1.36], [1.2, 1.82], [1.4, 1.26], [1.8, 1.44], [2.5, 1.07]], "other_bands'_tops_eV": ["2.74 (unfinished)", "3.01 (unfinished)", "3.75 (unfinished)"], "moved_with_spin": false, "rise_in_the_cell's_pressure_from_start_to_top_GPa": -0.1}}, {"cell": 2, "solution_energy_eV": {"r²SCAN": 3.2, "PBEsol": 2.77, "RPBE": 3.3}, "barrier_eV": {"r²SCAN": 1.83, "PBEsol": 2.07, "RPBE": 1.45}, "top_over_the_element_eV": {"r²SCAN": 5.03, "PBEsol": 4.83, "RPBE": 4.75}, "end_over_start_eV": {"r²SCAN": 1.66, "PBEsol": 2.02, "RPBE": 1.42}, "log10_of_the_hop's_rate_per_s": {"100 °C": {"r²SCAN": -11.8, "PBEsol": -15.0, "RPBE": -6.7, "spread": 8.3}, "400 °C": {"r²SCAN": -0.5, "PBEsol": -2.3, "RPBE": 2.3, "spread": 4.6}}, "in_r²SCAN": {"start's_distance_from_the_void_Å": 1.0, "at_the_start": {"neighbours": {"Ta": {"count": 11, "shortest_Å": 2.67, "mean_Å": 3.06}}, "charge_e": -0.83, "volume_Å³": 23.5, "moment_μB": 0.0, "atoms_near": "Ta 2.21 -0.88 1.22; Ta -2.28 -0.19 -1.43; Ta 1.89 1.97 0.01; Ta 0.60 1.13 -2.60; Ta -2.42 0.41 1.54; Ta -0.66 -2.46 1.49; N -2.52 -1.51 0.62; Ta 0.14 0.38 3.06; N -0.13 -3.04 -0.67; Ta 0.13 -1.94 -2.55; N -1.71 1.82 -2.16; N 1.57 2.02 2.22; Ta -2.07 2.75 -0.32; Ta 2.74 -0.78 -1.96"}, "host_atoms_displaced_over_1_Å_at_the_start": {"Ta": 1}, "rise_in_the_cell's_pressure_on_insertion_GPa": 3.31, "estimated_change_at_a_relaxed_volume_eV": {"solution_energy": -0.22, "barrier": -0.44}, "at_the_top": {"neighbours": {"Ta": {"count": 10, "shortest_Å": 2.63, "mean_Å": 3.02}}, "charge_e": -0.93, "volume_Å³": 24.5, "moment_μB": 0.0, "atoms_near": "Ta 1.92 0.17 1.78; Ta -2.46 1.00 -0.63; Ta -0.91 -1.63 2.10; Ta -0.74 -0.67 -2.66; Ta 2.49 0.17 -1.45; Ta 0.32 2.07 -2.01; N -2.80 -0.34 1.23; N -2.41 -1.10 -1.64; Ta 1.94 -2.42 0.62; Ta 1.31 2.80 0.84; N 3.22 -0.66 0.43; N 1.18 0.50 -3.12; N -1.15 -3.21 0.61; Ta 0.12 -3.32 -1.18; Ta -2.82 -2.17 0.02"}, "moving_most_across_the_top": "the guest", "at_the_end": {"neighbours": {"Ta": {"count": 9, "shortest_Å": 2.67, "mean_Å": 2.89}}, "charge_e": -0.96, "volume_Å³": 23.5, "moment_μB": 0.0}, "jump_Å": 2.24, "neighbours_left_behind": 5, "other_atoms_that_moved_over_1_Å": ["N 2.1", "N 1.4", "Ta 1.3"], "band": [[0.0, 0.0], [0.1, 0.29], [0.5, 0.63], [0.6, 1.53], [1.3, 1.86], [1.9, 1.71], [2.2, 1.61]], "other_bands'_tops_eV": ["1.91", "2.59", "2.12 (unfinished)", "2.54 (unfinished)", "2.56 (unfinished)", "2.92 (unfinished)", "4.23 (unfinished)"], "moved_with_spin": false, "rise_in_the_cell's_pressure_from_start_to_top_GPa": 2.47}}, {"cell": 2, "took_the_site_of_a_host_atom": "N", "solution_energy_eV": {"r²SCAN": 2.0, "PBEsol": 1.44, "RPBE": 1.85}, "barrier_eV": {"r²SCAN": 1.15, "PBEsol": 1.4, "RPBE": 1.36}, "top_over_the_element_eV": {"r²SCAN": 3.15, "PBEsol": 2.84, "RPBE": 3.21}, "end_over_start_eV": {"r²SCAN": 0.98, "PBEsol": 1.31, "RPBE": 1.25}, "log10_of_the_hop's_rate_per_s": {"100 °C": {"r²SCAN": -2.6, "PBEsol": -6.0, "RPBE": -5.4, "spread": 3.4}, "400 °C": {"r²SCAN": 4.5, "PBEsol": 2.7, "RPBE": 3.0, "spread": 1.8}}, "in_r²SCAN": {"start's_distance_from_the_void_Å": 1.6, "at_the_start": {"neighbours": {"Ta": {"count": 8, "shortest_Å": 2.77, "mean_Å": 2.98}}, "charge_e": -0.57, "volume_Å³": 23.3, "moment_μB": 0.0, "atoms_near": "Ta -0.39 0.20 -2.74; Ta 0.88 -0.54 2.64; Ta 2.82 -0.40 -0.08; Ta 1.72 1.97 -1.14; Ta -1.43 -2.17 1.23; N -1.31 -0.41 2.53; N -2.50 1.45 -0.53; Ta -1.17 2.66 0.51; N -0.35 -2.84 -0.80; N 2.54 1.53 0.70; N -0.11 2.15 -2.22; Ta -2.84 0.53 1.36; N -2.94 -1.25 0.08; N 2.17 -1.80 -1.54; Ta -2.12 -2.21 -1.67"}, "host_atoms_displaced_over_1_Å_at_the_start": {"N": 2}, "rise_in_the_cell's_pressure_on_insertion_GPa": 4.2, "estimated_change_at_a_relaxed_volume_eV": {"solution_energy": -0.35, "barrier": -0.06}, "at_the_top": {"neighbours": {"Ta": {"count": 8, "shortest_Å": 2.67, "mean_Å": 2.88}}, "charge_e": -0.85, "volume_Å³": 25.1, "moment_μB": 0.0, "atoms_near": "Ta -0.76 0.48 2.52; Ta 1.75 0.07 -2.11; Ta -0.47 -2.64 -0.82; Ta -2.58 -0.49 -1.16; Ta -0.23 2.20 -1.85; Ta 0.90 2.49 1.19; N 1.83 1.94 -1.20; Ta 0.89 -2.20 1.79; N 0.61 -1.87 -2.48; Ta -2.44 2.04 -0.05; N -1.05 -2.75 1.28; N 1.03 -0.43 3.02; N -1.27 2.43 1.72; N 1.58 -2.97 -0.16"}, "moving_most_across_the_top": "N, 2.9 Å from the guest", "at_the_end": {"neighbours": {"Ta": {"count": 8, "shortest_Å": 2.67, "mean_Å": 2.87}}, "charge_e": -0.81, "volume_Å³": 24.6, "moment_μB": 0.0}, "jump_Å": 2.22, "neighbours_left_behind": 3, "other_atoms_that_moved_over_1_Å": ["N 2.1", "N 1.5", "Ta 1.1"], "band": [[0.0, 0.0], [0.1, 0.39], [0.1, 0.42], [0.1, 0.43], [0.1, 0.62], [0.2, 1.05], [0.3, 0.49], [0.9, 0.45], [1.6, 0.73], [2.1, 1.16], [2.2, 0.98]], "other_bands'_tops_eV": ["3.46", "3.50", "1.17 (to no well)"], "proposed_paths_that_gave_no_band": 1, "moved_with_spin": false, "rise_in_the_cell's_pressure_from_start_to_top_GPa": 0.34}}, {"cell": 3, "solution_energy_eV": {"r²SCAN": -0.35, "PBEsol": -0.73, "RPBE": -0.21}, "barrier_eV": {"r²SCAN": 3.44, "PBEsol": 3.44, "RPBE": 3.24}, "top_over_the_element_eV": {"r²SCAN": 3.1, "PBEsol": 2.7, "RPBE": 3.03}, "end_over_start_eV": {"r²SCAN": 1.67, "PBEsol": 1.64, "RPBE": 1.61}, "log10_of_the_hop's_rate_per_s": {"100 °C": {"r²SCAN": -33.6, "PBEsol": -33.5, "RPBE": -30.9, "spread": 2.7}, "400 °C": {"r²SCAN": -12.6, "PBEsol": -12.6, "RPBE": -11.1, "spread": 1.5}}, "host_settled_in_another_run_by_eV": {"r²SCAN": 0.78}, "in_r²SCAN": {"start's_distance_from_the_void_Å": 1.5, "at_the_start": {"neighbours": {"Ta": {"count": 7, "shortest_Å": 2.66, "mean_Å": 2.93}}, "charge_e": -0.73, "volume_Å³": 27.0, "moment_μB": 0.0, "atoms_near": "Ta 0.19 2.62 0.43; Ta 0.57 -2.14 -1.64; Ta -2.03 -1.84 0.92; Ta 1.62 -2.20 1.16; Ta 1.87 0.33 2.30; Ta -1.31 0.85 2.72; Ta -0.37 0.14 -3.13; N -3.13 -0.58 -0.23; N -1.34 -2.95 -0.91; N -0.30 -2.90 1.88; N 1.91 2.59 1.49"}, "host_atoms_displaced_over_1_Å_at_the_start": {"N": 3, "Ta": 2}, "rise_in_the_cell's_pressure_on_insertion_GPa": 2.82, "estimated_change_at_a_relaxed_volume_eV": {"solution_energy": -0.26, "barrier": -0.24}, "at_the_top": {"neighbours": {"Ta": {"count": 7, "shortest_Å": 2.62, "mean_Å": 2.89}}, "charge_e": -0.78, "volume_Å³": 26.8, "moment_μB": 0.0, "atoms_near": "Ta 2.03 0.31 -1.62; Ta -1.58 0.97 1.88; Ta 1.65 -2.24 0.10; Ta 0.14 2.67 -0.79; Ta -2.15 -1.79 -0.05; N -0.36 -2.82 0.90; N -1.14 2.93 0.91; Ta -0.76 -1.71 2.71; Ta 0.61 -1.87 -2.67; N -3.11 -0.51 -1.25; N 1.81 2.85 0.36"}, "moving_most_across_the_top": "the guest", "at_the_end": {"neighbours": {"Ta": {"count": 11, "shortest_Å": 2.76, "mean_Å": 3.09}}, "charge_e": -0.81, "volume_Å³": 25.2, "moment_μB": 0.0}, "jump_Å": 2.75, "neighbours_left_behind": 3, "other_atoms_that_moved_over_1_Å": ["Ta 2.8"], "band": [[0.0, 0.0], [0.1, 0.11], [0.3, 1.58], [0.4, 2.53], [0.7, 2.78], [0.8, 2.55], [0.6, 3.09], [1.1, 3.36], [1.8, 2.84], [2.3, 2.02], [2.8, 1.57]], "other_bands'_tops_eV": ["3.93"], "moved_with_spin": false, "rise_in_the_cell's_pressure_from_start_to_top_GPa": 1.38}}, {"cell": 3, "solution_energy_eV": {"PBEsol": -1.15, "RPBE": 0.01}, "barrier_eV": {"r²SCAN": 1.97, "PBEsol": 2.29, "RPBE": 1.85}, "top_over_the_element_eV": {"PBEsol": 1.14, "RPBE": 1.86}, "end_over_start_eV": {"r²SCAN": -0.5, "PBEsol": -0.26, "RPBE": -0.39}, "log10_of_the_hop's_rate_per_s": {"100 °C": {"r²SCAN": -13.8, "PBEsol": -18.0, "RPBE": -12.1, "spread": 5.9}, "400 °C": {"r²SCAN": -1.6, "PBEsol": -4.0, "RPBE": -0.7, "spread": 3.3}}, "host_settled_in_another_run_by_eV": {"r²SCAN": 0.78}, "in_r²SCAN": {"start's_distance_from_the_void_Å": 1.5, "at_the_start": {"neighbours": {"Ta": {"count": 8, "shortest_Å": 2.74, "mean_Å": 2.96}}, "charge_e": -0.72, "volume_Å³": 25.2, "moment_μB": 0.0}, "host_atoms_displaced_over_1_Å_at_the_start": {"N": 5, "Ta": 3}, "rise_in_the_cell's_pressure_on_insertion_GPa": 0.61, "estimated_change_at_a_relaxed_volume_eV": {"solution_energy": -0.03, "barrier": -0.17}, "at_the_top": {"neighbours": {"Ta": {"count": 8, "shortest_Å": 2.64, "mean_Å": 2.96}}, "charge_e": -0.89, "volume_Å³": 26.6, "moment_μB": 0.0, "atoms_near": "Ta 2.04 -0.10 -1.67; Ta -0.87 0.20 2.59; Ta -1.92 -0.52 -1.90; Ta 2.11 1.26 1.47; Ta -1.43 -2.32 0.90; N -2.49 -0.41 1.55; N -1.02 2.27 1.82; Ta 0.17 3.10 0.28; Ta -2.61 1.65 0.57; N 3.29 0.89 -0.31; Ta 0.04 -3.14 -1.62"}, "moving_most_across_the_top": "Ta, 2.6 Å from the guest", "at_the_end": {"neighbours": {"Ta": {"count": 10, "shortest_Å": 2.81, "mean_Å": 3.17}}, "charge_e": -0.66, "volume_Å³": 26.7, "moment_μB": 0.0}, "jump_Å": 2.55, "neighbours_left_behind": 5, "other_atoms_that_moved_over_1_Å": ["Ta 2.3", "N 1.7", "N 1.3"], "band": [[0.0, 0.0], [0.1, 1.06], [0.1, 0.55], [0.5, 1.31], [1.0, 1.83], [1.5, 1.64], [1.8, 0.34], [2.3, -0.06], [2.5, -0.47], [2.5, -0.35], [2.5, -0.63]], "other_bands'_tops_eV": ["1.83", "2.28 (unfinished)", "5.07 (unfinished)"], "moved_with_spin": false, "rise_in_the_cell's_pressure_from_start_to_top_GPa": 1.77}}], "run_times": ["a search for paths on the learned potential PET-MAD-S 1.6 (109 atoms): 6,566 s on 16 vCPUs (AMD EPYC).", "r²SCAN relaxations and elastic bands in our DFT code, for a guest in a void, 6 runs (109 atoms): 3,338 to 7,099 s each on 16 vCPUs (AMD EPYC 9755, Intel Xeon, Intel Xeon 6975P-C, Intel Xeon Platinum 8375C).", "searches for saddles and their ends with a learned potential, and not DFT, 7 runs (109 atoms): 27 to 122 s each on one shared H100.", "r²SCAN relaxations and elastic bands in our DFT code, for a guest in a void, 12 runs (109 atoms): 18 to 125 s each on one H100.", "a search for paths on the learned potential PET-MAD-S 1.6, 2 runs (109 atoms): 1,741 to 2,923 s each on 4 vCPUs (AMD EPYC, Intel Xeon).", "searches for lower electronic states, and single points in r²SCAN, PBEsol and RPBE, in our DFT code, 8 runs (108 to 109 atoms): 56 to 171 s each on one H100.", "r²SCAN relaxation of an element's crystal in our DFT code (2 atoms): 18 s on 8 vCPUs (AMD EPYC).", "PBEsol relaxation of an element's crystal in our DFT code (2 atoms): 12 s on 8 vCPUs (AMD EPYC).", "RPBE relaxation of an element's crystal in our DFT code (2 atoms): 13 s on 8 vCPUs (AMD EPYC).", "searches for lower electronic states, and single points in r²SCAN, PBEsol and RPBE, in our DFT code, 2 runs (108 atoms): 59 to 64 s each on one H200."]}